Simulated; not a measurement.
{"formula": "BaAgPuSe3", "space_group": "Cmcm", "property": "relaxed structure and formation energy", "method": {"name": "r²SCAN+rVV10", "program": "dft", "known_error": "On compounds of Pa to Cm in our tests, with or without rVV10, it missed over 50 measured formation enthalpies by 0.07 to 0.08 eV per atom and 147 volumes by 2.2% on average."}, "notes": ["A learned potential took the relaxation's first steps, and DFT finished it. No distortion of lower symmetry was looked for, except any that an order of spins or orbitals brings, so the crystal may be unstable against one.", "The values with spin–orbit coupling rest on a further run, with no atom moved and the spins started along c. All the others leave it out. With Pa to Cm we haven't tested the coupling's effect on the formation energy against measurement, and it can differ much between functionals and between programs.", "The hull is built from a list of measured and predicted phases of these elements, in the same method. Most of those were relaxed by a learned potential and then loosely by DFT, which in a few left the potential's cell as it was.", "In our tests the cohesive energies of 22 transition metals missed by 0.4 eV per atom on average, and a compound carries its elements' errors in proportion.", "In our tests the cohesive energies of Th to Cm missed by up to 1 eV per atom.", "The density takes Pu's mass number as 244.", "A label such as Se1 counts that element's sites, in the structure's order.", "Our list of phases has no other structure of this formula, so none was compared.", "A partly filled 5f shell has several states in r²SCAN, and a calculation can end in one that is up to 0.1 eV per atom above the lowest, with another gap and another ranking of the magnetic orders.", "The moments on plutonium are the spins alone, without the orbital moment, which opposes the spin and is usually as large or larger. The real moments on plutonium, and their order, may be quite different, or they may vanish. With five 5f electrons plutonium's real moment is about 1 μB at most, and with six it is zero, so a larger spin here doesn't mean a larger real moment.", "Plutonium has no stable isotope, so this crystal is radioactive.", "r²SCAN+rVV10 can choose the wrong magnetic order, or give one to a crystal that really has none."], "caution": "Some of these results are doubtful; see the notes after them.", "structure": {"cell": {"a": 4.307, "b": 14.157, "c": 10.794}, "sites": [["Ag", "4c", 0, 0.4698, 0.25], ["Ba", "4c", 0, 0.7502, 0.25], ["Pu", "4a", 0, 0, 0], ["Se", "4c", 0, 0.0805, 0.25], ["Se", "8f", 0, 0.3618, 0.053]], "relaxed_in": "r²SCAN+rVV10", "before_relaxation": {"source": "a calculated one from the Alexandria database", "space_group": "Cmcm", "cell": {"a": 4.351, "b": 14.278, "c": 10.849}, "sites": [["Ag", "4c", 0, 0.4702, 0.25], ["Ba", "4c", 0, 0.75, 0.25], ["Pu", "4a", 0, 0, 0], ["Se", "4c", 0, 0.0791, 0.25], ["Se", "8f", 0, 0.3642, 0.0515]]}}, "values": {"formation_energy_eV_per_atom": -1.695, "energy_above_hull_meV_per_atom": 0, "cohesive_energy_eV_per_atom": 4.56, "band_gap_eV": 0.42, "gap_is_direct": false, "least_direct_gap_eV": 0.71, "density_g_per_cm3": 7.33, "volume_Å3_per_atom": 27.42, "magnetic_order": "ferromagnetic", "kind_of_order_is_decided_in_this_method": false, "net_moment_μB_per_formula_unit": 5.0, "formation_energy_with_spin_orbit_eV_per_atom": -1.678, "band_gap_with_spin_orbit_eV": 0.46, "dimensions_of_bonding": 3, "is_polar": false, "nearest_neighbours_Å": {"Ag–Se": 2.62, "Pu–Se": 2.93, "Ba–Se": 3.23}, "neighbours": {"Ag": "4 Se (2 at 2.62 and 2 at 2.66 Å) and 4 Pu at 3.48 Å [AgSe₄ tetrahedron]", "Ba": "8 Se (2 at 3.23, 4 at 3.41 and 2 at 3.63 Å)", "Pu": "6 Se (2 at 2.93 and 4 at 2.96 Å) and 4 Ag at 3.48 Å [PuSe₆ octahedron, angles 85 to 95°]", "Se1": "2 Ag at 2.66 Å, 2 Pu at 2.93 Å and 2 Ba at 3.23 Å", "Se2": "1 Ag at 2.62 Å, 2 Pu at 2.96 Å and 3 Ba (2 at 3.41 and 1 at 3.63 Å)"}, "shortest_distances_of_other_pairs_Å": {"Ag–Ba": 3.78}, "lowest_mixture_of_other_formulas": [{"formula": "BaPu2Se4", "space_group": "Pnma", "share_of_atoms": 0.583, "formation_energy_eV_per_atom": -2.074, "structure_is_by_analogy": true}, {"formula": "BaAg2Se2", "space_group": "Pnma", "share_of_atoms": 0.417, "formation_energy_eV_per_atom": -1.047, "structure_is_by_analogy": true}], "energy_above_that_mixture_meV_per_atom": -49}, "notes_on_the_results": {"notes": ["Through its 4 Se, Ag shares edges with 3 Ba and 4 Pu, and corners with 2 Ag (Ag–Se–Ag 108°) and 4 Ba. Through its 8 Se, Ba shares faces with 2 Ba, edges with 3 Ag, 4 Ba and 6 Pu, and corners with 4 Ag and 4 Pu. Through its 6 Se, Pu shares edges with 4 Ag, 6 Ba and 2 Pu, and corners with 4 Ba and 2 Pu (Pu–Se–Pu 134°).", "The formation energy is relative to fcc Ag, bcc Ba, distorted δ-Pu (not its usual form, antiferromagnetic in r²SCAN+rVV10, unlike the real metal) and trigonal Se.", "The magnetic order is undecided, since the lowest states are too close to rank with confidence.", "The gap depends on the order: in r²SCAN+rVV10 and on the same k-points, another state, with opposed spins and no net moment, has a gap that is 0.08 eV wider.", "The band gap is indirect, from Γ to a point near k = (0.46, 0, 0). Both edges of the gap belong to the majority spin. The least direct gap within one spin lies at a point near k = (0, 0.49, 0). r²SCAN puts the filled 5f levels of plutonium too high and the empty ones too low, so the real gap may be much wider than r²SCAN's. Here k is in the reciprocal axes of the conventional cell.", "Spin–orbit coupling changes the gap by at most a third, and on average narrows the direct gaps by under a third of the least one, so the bands are taken not to be inverted by it."]}, "run_times": {"relaxation_and_ground_state": ["The learned potential PET-OMat, first guess at the structure, which DFT may not use (12 atoms): 8 s on 4 vCPUs (AMD EPYC).", "r²SCAN+rVV10 single point, 3 runs (12 atoms, 48 k-points, spin-polarised): from 2.2 min (light settings) to 3.0 min on 4 vCPUs (Intel Xeon), summing to 7.6 min.", "r²SCAN+rVV10 single point, 11 runs (spin-polarised): from 41 s to 6.3 min (both of those: 24 atoms, 24 k-points, light settings) on 16 vCPUs, summing to 20 min.", "r²SCAN+rVV10 relaxation (12 atoms, 81 k-points, spin-polarised, 5 steps): 2.0 min on 16 vCPUs (AMD EPYC).", "r²SCAN+rVV10 single point with band energies, 4 runs (12 atoms, spin-polarised): from 58 s (144 k-points, bands at 100 k-points) to 1.7 min (144 k-points, bands at 18 k-points) on 16 vCPUs, summing to 5.0 min.", "r²SCAN+rVV10+SOC single point with band energies, 2 runs (12 atoms, 48 k-points): 6.8 min (bands at 15 k-points) and 26 min (with a search for the band edges over many further k-points) on 16 vCPUs (Intel Xeon).", "Together these used 16 vCPU-hours."]}}